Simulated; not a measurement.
{"formula": "CaMg2As2", "space_group": "P-3m1", "property": "point defect", "of": {"defect": "interstitial H"}, "method": {"name": "DD-RSH-CAM supercell at one k-point, with the atoms held where r²SCAN left them after a search in PBEsol, and corrected for its size", "program": "VASP 6.6.1, with our DFT code for the band gap and the permittivities, and pydefect 0.10.1 for the correction", "known_error": "Hydrogen's levels were 0.13 eV from measured ones on average in eight semiconductors."}, "notes": ["Charges from +1 to −1 were calculated, in a supercell of 50 atoms whose images lie 10.4 Å apart. There, at one mean-value k-point, away from Γ, VASP relaxed ten defect structures with PBEsol, and then, with r²SCAN, the best at each charge that the defect held. A relaxation stops, often at its first step in the second functional, once it is predicted to gain under 4 meV more in the first or 8 meV in the second, and that gain is counted. One that runs out of steps may have up to 50 meV left. The size correction (after Kumagai and Oba) uses a static permittivity of 13.2 to 15.6 by axis.", "VASP then ran DD-RSH-CAM on four of the defect's structures and on the perfect cell, with the atoms held. Those are the states that were stable in r²SCAN or might become so, and the hybrid hasn't tested any other charge. The valence-band top is the perfect cell's highest level, moved by r²SCAN's step from its k-point to the true top, and the gap of 2.1 eV is DD-RSH-CAM's by our DFT code. DD-RSH-CAM's share of exact exchange falls from 100% at short range to 13% at long range, which is the inverse of the crystal's electronic permittivity, and is half way between at 0.4 Å.", "Only its likeliest places were calculated, so a lower one may have been missed. Only the nearest neighbours are listed, so longer bonds may be left out.", "The remaining notes are on the crystal's structure and ground state.", "The gap in r²SCAN is typically 20 to 30% too narrow, by our tests."], "values": {"host_band_gap_eV": 2.11, "stable_charges": [1, -1], "transition_levels": [{"charges": "+1/-1", "above_valence_band_eV": 1.1, "below_conduction_band_eV": 1.01}]}, "structure": {"cell": {"a": 4.347, "c": 7.117}, "sites": [["Ca", "1a", 0, 0, 0], ["Mg", "2d", "1/3", "2/3", 0.3662], ["As", "2d", "1/3", "2/3", 0.7492]], "relaxed_in": "r²SCAN", "starting_structure": "a measured one from the Crystallography Open Database"}, "ground_state": {"method": "r²SCAN", "program": "our DFT code", "energy_above_hull_meV_per_atom": 0, "magnetic_order": "none"}, "notes_on_the_results": {"notes": ["As the Fermi level rises through the gap, the defect's charge goes from +1 to −1. (+1/−1) lies 1.10 eV above the valence-band top and 1.01 eV below the conduction-band bottom. It takes more than one electron at once (negative U), and there the charge 0 lies 0.30 eV higher.", "Counting from the valence-band top, the study from r²SCAN's energies, in HSE06's gap of 1.9 eV, has (+1/−1) at 0.92 eV. That puts (+1/−1) 0.98 eV below HSE06's conduction-band bottom.", "At a charge of +1, it has 1 As at 1.57 Å. At a charge of −1, it has 6 Mg at 2.50 to 2.59 Å."]}, "run_times": {"this_property": ["Our DFT code, r²SCAN DFPT permittivity and Born charges with their ground state (5 atoms, 144 k-points, further k-points of its own for the field's response): 34 s on 4 vCPUs (AMD EPYC 9R45).", "Our DFT code, RPA@r²SCAN dielectric matrix at one q-point with its ground state (5 atoms, 9 k-points, 1,046 empty bands, 150 eV screening cutoff): 14 s on 16 vCPUs (AMD EPYC).", "Our DFT code, DD-RSH-CAM single point (5 atoms, 108 k-points): 19 s on 16 vCPUs (AMD EPYC).", "Our DFT code, DD-RSH-CAM's screened stand-in single point with band energies (5 atoms, 108 k-points, bands at 2 k-points): 24 s on 16 vCPUs (AMD EPYC).", "Our DFT code, r²SCAN single point (5 atoms, 108 k-points): 4 s on 4 vCPUs (AMD EPYC).", "Our DFT code, HSE06 single point with band energies (5 atoms, 108 k-points, bands at 2 k-points): 23 s on 16 vCPUs (AMD EPYC).", "Our DFT code, r²SCAN single point with band energies (5 atoms, 196 k-points, bands at 4 k-points): 5 s on 4 vCPUs (AMD EPYC).", "Our DFT code, r²SCAN DFPT Γ-point phonons, permittivity and Born charges with their ground state (5 atoms, 144 k-points, 405-point k-mesh for the density and further k-points of its own for the field's response): 19 s on 16 vCPUs (AMD EPYC).", "pydefect, finite-size charge corrections, 15 runs: 2 to 3 s each on 4 vCPUs (AMD EPYC), summing to 35 s.", "Its runs, timed or not, include those on the perfect crystal, and the semilocal search for the defect's structures."]}}